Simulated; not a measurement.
{"material": "amorphous SiO₂/largely crystalline HfO₂ with an oxide layer of 75% Sc and 25% Mg", "family": "dipole layers between amorphous silica and largely crystalline hafnia", "design": {"dopant": "Mg", "codopant": "Sc", "share": 75}, "added_cations_1e14_per_cm2": {"Mg": 1.81, "Sc": 5.44}, "method": "Learned potentials made this structure. NEP89 quenched the two films, and PET-MAD relaxed them, and then, with every mass set to 25 u, melted the middle of the stack at 5000 K, held it at 3200 K for 4.5 ps, cooled it to 1400 K in 9 ps and then to 100 K, and relaxed it. r²SCAN at 500 eV (PAW, Γ point, dipole correction) then relaxed it for up to 12 steps, towards 0.12 eV/Å. Atoms tagged 0 stayed where the potentials put them, and those tagged 2 moved as one body. The undoped stacks' and crystalline oxides' values were calculated beforehand in the DFT code, with the same PAW files. A threshold shift is the vacuum step of a blank, which is the same stack with a layer of HfO₂, less this stack's.", "check_against_measurements": "This method missed its check: for six elements, differences between mean shifts were 0.32 V off, where 0.25 was allowed and predicting no change gives 0.44. That supports a large change's direction, and not its size. The other quantities are unchecked. Measured with Sc alone, in other stacks: −0.05 V for a whole film of its oxide, with fixed charge taken out (Adachi et al., ECS Transactions 11(4), 157, 2007).", "limits": "There is no silicon channel, gate metal or fixed charge, and the layer was put at the interface by hand. The potentials have no explicit long-range electrostatics. PET-MAD's energies favour large dipoles more than r²SCAN's do, so it probably exaggerates differences between layers. The slab's free faces can set its gap. The melt's height is fixed by an assumed volume for each oxide, which the added thickness mostly repeats.", "note": "This is one small glass. Its step scatters from glass to glass by 0.6 to 1.2 V, depending on the layer, so only the mean of many is a prediction. A state's shares are as the DFT code divides it among the atoms, and another division would give other shares.", "zero_of_the_shifts": "The blank only adds HfO₂ to HfO₂, which should shift nothing, yet its vacuum step lies 0.26 ± 0.05 V from that of the stack with no layer, for an unknown cause. So the zero of these shifts is unsure by about that much, and those from the blank were mostly more negative than the measured ones. This layer's mean shift is negative from the blank and positive from the stack with no layer, so the calculation doesn't show which way it moves a threshold.", "threshold_shift_of_all_cells_V": {"mean": -0.183, "standard_error": 0.07, "cells": 128, "mean_from_the_stack_with_no_layer": 0.082}, "r2SCAN": {"vacuum_step_hafnia_less_silica_eV": -0.614, "slab_gap_eV": 3.859, "highest_filled_state_shares": {"O": 0.96, "Si": 0.0, "Hf": 0.04, "Sc": 0.0, "Mg": 0.0}, "lowest_empty_state_shares": {"O": 0.33, "Si": 0.01, "Hf": 0.22, "Sc": 0.43, "Mg": 0.01}, "threshold_shift_V": -1.063, "largest_force_left_eV_per_angstrom": 0.093, "dopants": {"Mg": {"effective_coordination_number": 4.49, "oxygen_bond_angstrom": 1.998, "share_of_its_oxygens_on_Si": 0.6, "share_of_its_oxygens_on_Hf": 0.5}, "Sc": {"effective_coordination_number": 5.15, "oxygen_bond_angstrom": 2.087, "share_of_its_oxygens_on_Si": 0.54, "share_of_its_oxygens_on_Hf": 0.54}}, "Si_O_Si_bridges": 42, "oxygens_on_one_Si": 13, "O_O_bonds": 0}, "structure_from_the_learned_potentials": {"cell_angstrom": [10.5, 10.5, 29.0], "elements": "O O O O Si O O Si Si Si O O Si O O O O Si Si O O O O O Si Si O Si O O O O O Si Si Si O Si Si Si Si O O O O O O Si O O O O O O O O O O Si Si Si O O Si O O Si O O O Si O O O Hf O O Hf O O O Hf O O Hf O Hf Hf O O O O Hf Hf Hf O O O Hf Hf O O O O O O O Hf Hf Hf Hf O O Hf Hf O O O O Hf O O Hf Hf O Hf O Hf O O O Hf O O O O O O Hf O O O O O Sc Sc O O O Mg O O Sc Sc O O O O Sc Sc O O Mg", "tags": "0100101111100111011011101001101010000000011100100110101000010000011011102121121212222122211211122112222222111111122211111211211212121212222212111111111111111111111", "positions_angstrom": [[6.782, 2.084, 7.697], [8.57, 8.599, 10.831], [2.41, 1.189, 8.494], [6.141, 0.869, 5.457], [8.848, 5.252, 14.505], [6.708, 7.78, 6.726], [10.295, 9.476, 18.735], [9.218, 2.416, 11.448], [10.391, 4.939, 9.996], [6.931, 5.99, 12.246], [3.782, 3.83, 10.375], [4.824, 8.987, 5.578], [7.979, 6.825, 7.144], [6.104, 10.217, 12.03], [5.629, 7.046, 12.433], [1.303, 4.635, 10.744], [10.348, 5.186, 8.379], [3.005, 9.034, 12.976], [8.595, 7.202, 10.083], [9.706, 1.882, 8.1], [3.857, 0.521, 10.672], [9.687, 10.48, 13.081], [9.929, 6.391, 10.516], [5.014, 4.557, 7.894], [5.274, 0.92, 11.321], [10.426, 5.354, 6.764], [1.465, 5.712, 6.312], [2.447, 0.363, 9.94], [2.194, 9.335, 9.466], [2.702, 5.34, 8.589], [9.384, 3.731, 10.493], [10.083, 3.88, 6.207], [7.893, 2.208, 12.345], [9.359, 0.531, 8.934], [7.016, 2.098, 6.084], [4.957, 0.007, 6.185], [5.346, 5.989, 5.636], [6.513, 0.741, 8.554], [1.21, 9.049, 8.217], [5.143, 7.518, 6.245], [9.977, 2.309, 6.553], [7.405, 6.228, 10.71], [1.467, 9.43, 12.791], [4.657, 6.279, 9.995], [9.336, 6.486, 6.268], [7.905, 10.429, 8.572], [3.585, 8.348, 11.572], [2.366, 6.455, 7.462], [0.948, 1.643, 6.218], [7.557, 9.105, 14.05], [6.164, 1.303, 10.017], [7.331, 5.355, 7.333], [8.118, 6.227, 13.324], [8.602, 1.874, 5.744], [5.049, 2.046, 12.47], [1.222, 7.476, 8.008], [6.362, 3.542, 5.684], [3.753, 7.246, 7.108], [2.174, 0.802, 6.898], [4.304, 6.923, 11.443], [5.979, 4.816, 6.614], [10.334, 9.829, 8.493], [5.356, 10.391, 7.783], [4.13, 4.898, 9.21], [1.809, 9.721, 6.87], [0.4, 6.712, 17.721], [2.692, 4.361, 11.498], [3.577, 0.885, 6.078], [9.172, 1.005, 10.498], [3.262, 5.76, 15.714], [0.718, 0.476, 12.617], [8.545, 7.534, 8.463], [7.676, 5.658, 21.716], [4.774, 4.312, 18.047], [2.424, 6.777, 22.013], [9.458, 6.733, 19.851], [7.562, 1.559, 17.832], [9.426, 1.526, 22.014], [4.229, 7.279, 17.784], [7.674, 8.184, 21.524], [2.512, 3.41, 12.766], [4.174, 4.193, 23.113], [4.166, 2.937, 21.53], [5.924, 8.15, 23.476], [2.424, 1.528, 22.014], [8.772, 6.322, 15.783], [5.926, 6.776, 22.008], [4.173, 9.442, 23.111], [2.427, 5.343, 23.543], [10.314, 4.782, 14.164], [10.078, 0.393, 15.899], [0.671, 8.184, 21.527], [1.487, 0.744, 16.089], [7.342, 7.879, 15.76], [4.096, 2.645, 19.216], [5.927, 5.342, 23.536], [0.672, 2.934, 21.532], [3.388, 7.823, 14.032], [5.886, 6.015, 18.059], [5.925, 1.526, 22.013], [9.425, 2.898, 23.484], [2.422, 8.15, 23.482], [5.924, 0.09, 23.539], [2.425, 0.092, 23.54], [4.174, 0.411, 21.721], [7.674, 2.934, 21.529], [2.243, 2.63, 15.587], [9.16, 5.872, 18.032], [7.791, 2.887, 19.348], [0.774, 2.774, 19.281], [4.327, 8.332, 19.495], [7.481, 7.2, 17.693], [1.503, 1.148, 13.941], [0.674, 9.439, 23.112], [7.675, 9.438, 23.11], [9.425, 0.089, 23.541], [5.751, 6.598, 15.613], [2.49, 7.507, 19.836], [5.679, 6.888, 19.843], [5.963, 0.424, 17.128], [5.211, 9.883, 18.653], [7.675, 0.409, 21.722], [0.564, 7.846, 19.328], [3.702, 8.035, 16.008], [9.424, 8.147, 23.479], [3.407, 3.977, 16.54], [2.483, 1.675, 19.928], [7.676, 4.192, 23.109], [7.348, 4.712, 18.612], [9.423, 5.341, 23.538], [6.533, 1.116, 14.973], [0.675, 4.19, 23.116], [5.941, 2.112, 19.856], [5.923, 2.901, 23.481], [0.724, 1.459, 17.803], [0.675, 0.407, 21.721], [0.676, 5.656, 21.723], [2.423, 2.901, 23.486], [9.426, 6.775, 22.01], [4.166, 8.186, 21.527], [9.429, 1.686, 19.812], [4.173, 5.66, 21.722], [4.635, 3.605, 14.802], [2.348, 3.695, 18.334], [4.615, 5.599, 14.151], [8.425, 0.228, 14.857], [4.391, 1.768, 17.386], [9.767, 4.011, 18.67], [5.352, 9.23, 15.858], [5.704, 9.996, 13.98], [7.866, 3.999, 14.819], [10.499, 2.222, 12.4], [3.509, 1.998, 13.794], [6.591, 2.95, 13.772], [1.334, 0.745, 11.053], [3.382, 5.732, 12.174], [6.103, 4.686, 12.733], [2.471, 9.539, 16.396], [8.116, 10.03, 11.927], [9.365, 0.384, 17.909], [3.811, 10.352, 13.553], [7.83, 9.749, 16.639], [0.831, 3.241, 13.848]]}, "structure_after_r2SCAN": {"cell_angstrom": [10.5, 10.5, 29.0], "elements": "O O O O Si O O Si Si Si O O Si O O O O Si Si O O O O O Si Si O Si O O O O O Si Si Si O Si Si Si Si O O O O O O Si O O O O O O O O O O Si Si Si O O Si O O Si O O O Si O O O Hf O O Hf O O O Hf O O Hf O Hf Hf O O O O Hf Hf Hf O O O Hf Hf O O O O O O O Hf Hf Hf Hf O O Hf Hf O O O O Hf O O Hf Hf O Hf O Hf O O O Hf O O O O O O Hf O O O O O Sc Sc O O O Mg O O Sc Sc O O O O Sc Sc O O Mg", "tags": "0100101111100111011011101001101010000000011100100110101000010000011011102121121212222122211211122112222222111111122211111211211212121212222212111111111111111111111", "positions_angstrom": [[6.782, 2.084, 7.697], [8.632, 8.601, 10.803], [2.41, 1.189, 8.494], [6.141, 0.869, 5.457], [8.96, 5.28, 14.386], [6.708, 7.78, 6.726], [10.598, 9.615, 18.554], [9.286, 2.392, 11.453], [10.408, 4.932, 9.998], [7.008, 5.969, 12.148], [3.796, 3.824, 10.36], [4.824, 8.987, 5.578], [7.979, 6.825, 7.144], [6.169, 10.197, 11.944], [5.708, 7.023, 12.365], [1.324, 4.629, 10.735], [10.348, 5.186, 8.379], [3.133, 9.046, 12.896], [8.647, 7.206, 10.063], [9.706, 1.882, 8.1], [3.904, 0.506, 10.643], [9.818, 10.451, 13.022], [9.972, 6.392, 10.514], [5.014, 4.557, 7.894], [5.325, 0.909, 11.285], [10.426, 5.354, 6.764], [1.465, 5.712, 6.312], [2.491, 0.355, 9.918], [2.21, 9.33, 9.455], [2.702, 5.34, 8.589], [9.404, 3.725, 10.51], [10.083, 3.88, 6.207], [7.979, 2.117, 12.361], [9.359, 0.531, 8.934], [7.016, 2.098, 6.084], [4.957, 0.007, 6.185], [5.346, 5.989, 5.636], [6.513, 0.741, 8.554], [1.21, 9.049, 8.217], [5.143, 7.518, 6.245], [9.977, 2.309, 6.553], [7.442, 6.22, 10.61], [1.597, 9.433, 12.704], [4.697, 6.278, 9.942], [9.336, 6.486, 6.268], [7.905, 10.429, 8.572], [3.702, 8.376, 11.482], [2.366, 6.455, 7.462], [0.948, 1.643, 6.218], [7.694, 9.179, 13.922], [6.187, 1.352, 9.993], [7.331, 5.355, 7.333], [8.219, 6.222, 13.189], [8.602, 1.874, 5.744], [5.137, 2.048, 12.418], [1.222, 7.476, 8.008], [6.362, 3.542, 5.684], [3.753, 7.246, 7.108], [2.174, 0.802, 6.898], [4.37, 6.93, 11.386], [5.979, 4.816, 6.614], [10.334, 9.829, 8.493], [5.356, 10.391, 7.783], [4.13, 4.898, 9.21], [1.809, 9.721, 6.87], [0.605, 6.855, 17.514], [2.721, 4.382, 11.479], [3.577, 0.885, 6.078], [9.233, 0.999, 10.49], [3.436, 5.791, 15.598], [0.828, 0.466, 12.573], [8.545, 7.534, 8.463], [7.923, 5.824, 21.528], [4.979, 4.415, 17.911], [2.671, 6.944, 21.824], [9.695, 6.866, 19.662], [7.768, 1.674, 17.658], [9.673, 1.692, 21.826], [4.439, 7.345, 17.643], [7.921, 8.351, 21.336], [2.589, 3.432, 12.743], [4.421, 4.36, 22.924], [4.413, 3.103, 21.341], [6.172, 8.316, 23.287], [2.671, 1.695, 21.826], [8.921, 6.379, 15.63], [6.174, 6.942, 21.819], [4.421, 9.609, 22.922], [2.674, 5.51, 23.354], [10.423, 4.789, 14.06], [10.235, 0.491, 15.784], [0.918, 8.35, 21.338], [1.647, 0.774, 16.004], [7.493, 7.951, 15.63], [4.34, 2.768, 19.08], [6.175, 5.508, 23.348], [0.92, 3.101, 21.343], [3.528, 7.83, 13.93], [6.102, 6.105, 17.903], [6.173, 1.692, 21.824], [9.672, 3.065, 23.296], [2.669, 8.317, 23.294], [6.172, 0.256, 23.351], [2.673, 0.258, 23.352], [4.421, 0.578, 21.532], [7.921, 3.1, 21.34], [2.406, 2.652, 15.498], [9.382, 5.993, 17.86], [8.026, 3.013, 19.165], [0.996, 2.899, 19.117], [4.555, 8.435, 19.322], [7.679, 7.318, 17.54], [1.635, 1.146, 13.872], [0.922, 9.606, 22.923], [7.922, 9.605, 22.921], [9.673, 0.255, 23.352], [5.932, 6.635, 15.478], [2.723, 7.608, 19.658], [5.923, 7.015, 19.669], [6.17, 0.533, 16.978], [5.404, 9.996, 18.483], [7.923, 0.576, 21.534], [0.807, 7.959, 19.137], [3.868, 8.085, 15.897], [9.671, 8.314, 23.29], [3.608, 4.004, 16.421], [2.713, 1.807, 19.75], [7.924, 4.358, 22.921], [7.576, 4.828, 18.438], [9.671, 5.508, 23.35], [6.643, 1.15, 14.884], [0.923, 4.357, 22.927], [6.184, 2.223, 19.684], [6.171, 3.068, 23.292], [0.91, 1.575, 17.661], [0.923, 0.574, 21.533], [0.924, 5.822, 21.534], [2.671, 3.067, 23.298], [9.674, 6.941, 21.821], [4.413, 8.352, 21.338], [9.65, 1.814, 19.636], [4.421, 5.826, 21.533], [4.786, 3.627, 14.687], [2.556, 3.816, 18.194], [4.745, 5.646, 14.055], [8.583, 0.312, 14.756], [4.607, 1.893, 17.228], [9.99, 4.132, 18.477], [5.536, 9.258, 15.744], [5.828, 10.031, 13.898], [7.972, 4.04, 14.729], [10.572, 2.222, 12.394], [3.608, 2.015, 13.729], [6.672, 2.975, 13.719], [1.392, 0.78, 11.016], [3.427, 5.76, 12.115], [6.197, 4.66, 12.61], [2.659, 9.581, 16.318], [8.192, 10.017, 11.92], [9.559, 0.49, 17.789], [3.93, 10.362, 13.486], [8.009, 9.837, 16.501], [0.934, 3.232, 13.829]]}, "run_times": ["melt and quench of 2 cells with the learned potential PET-MAD, 64 runs (163 atoms): 2,967 to 6,470 s each on 4 vCPUs (AMD EPYC, Intel Xeon).", "r²SCAN relaxation, 128 runs (163 atoms): 99 to 826 s each on 16 vCPUs (AMD EPYC, Intel Xeon).", "HSE06 single point, 4 runs (163 atoms): 669 to 952 s each on 16 vCPUs (Intel Xeon)."]}